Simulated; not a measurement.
{"formula": "Ca2MnTiO6", "space_group": "P2_1/c", "property": "phonon spectrum", "method": {"name": "harmonic phonons by finite displacements in r²SCAN+U", "program": "The DFT code for the forces and phonopy 4.13 for the interpolation, with our own scripts for the force constants and sums", "known_error": "In our tests of r²SCAN on magnetic insulators, mostly with a U, the highest optical frequency at Γ, without any longitudinal shift, was typically 1% from the measured one and at worst 35% (17 crystals), and the entropy, which lacks the spins' part, up to 22% too low (4)."}, "notes": ["The force constants are from frozen waves at 8 distinct wavevectors, on a superlattice that is at least 10 Å across.", "The LO–TO splitting is from Born charges and ε∞ found by perturbation theory with PBEsol+U, on the crystal as relaxed in PBEsol+U, with a U of 3.9 eV on Mn, so the longitudinal modes and the highest frequency are less sure than the rest.", "The sums over the modes are given whether or not the crystal survives to each temperature, and leave out anharmonicity, thermal expansion and the spins' part.", "An instability between the calculated wavevectors could be missed, as could a weak one to a uniform strain.", "The Debye temperature is that of a Debye spectrum with the same mean frequency, and can lie far from the usual one, which rests on the sound waves.", "The dispersion's lines are in the reciprocal axes of the conventional cell, and run from Γ up to the wave that doubles the primitive cell. A point with * is interpolated, which is least sure for the lowest branches, and can make a real mode imaginary. At ζ = 0 the longitudinal modes have their shift for that direction.", "Wavevectors q are in the reciprocal axes of the conventional cell.", "The remaining notes are on the crystal's structure and ground state.", "In our tests on oxides, the gap in r²SCAN with a U missed measured ones by 0.5 eV on average, and was about as often too wide as too narrow.", "r²SCAN+U can choose the wrong magnetic order, or give one to a crystal that really has none."], "caution": "The crystal's structure or ground state is in some doubt; see the notes after the results.", "structure": {"cell": {"a": 5.31, "b": 5.363, "c": 9.209, "beta": 125.12}, "sites": [["Ca", "4e", 0.2421, 0.0378, 0.7495], ["Mn", "2a", 0, 0, 0], ["Ti", "2d", 0.5, 0, 0.5], ["O", "4e", 0.1715, 0.2159, 0.4635], ["O", "4e", 0.2472, 0.7094, 0.4631], ["O", "4e", 0.3167, 0.0146, 0.2464]], "relaxed_in": "r²SCAN+U (U = 1.7 eV on Mn and 1.4 eV on Ti)", "starting_structure": "a calculated one from the Materials Project"}, "values": {"has_imaginary_modes": false, "highest_frequency_cm-1": 803, "optical_frequencies_at_gamma_cm-1": [142, 151, 153, 155, 166, 177, 179, 186, 190, 193, 206, 214, 217, 224, 229, 232, 247, 252, 252, 254, 267, 273, 283, 287, 303, 308, 323, 329, 333, 340, 350, 356, 364, 383, 394, 431, 434, 439, 456, 462, 469, 474, 474, 481, 493, 513, 527, 540, 545, 556, 557, 561, 568, 571, 742, 769, 799], "frequencies_at_zone_boundary_cm-1": {"q = (0, 0, 1/2)": [103, 103, 107, 107, 161, 161, 174, 174, 176, 176, 191, 191, 193, 193, 218, 218, 230, 230, 239, 239, 244, 244, 267, 267, 290, 290, 297, 297, 330, 330, 337, 337, 360, 360, 364, 364, 410, 410, 413, 413, 464, 464, 474, 474, 479, 479, 511, 511, 523, 523, 544, 544, 551, 551, 566, 566, 763, 763, 789, 789], "q = (1/2, 0, 0)": [108, 124, 129, 138, 147, 153, 155, 165, 174, 176, 185, 197, 212, 219, 222, 236, 237, 242, 254, 261, 272, 276, 297, 299, 307, 309, 315, 317, 332, 350, 352, 366, 374, 374, 393, 395, 399, 399, 412, 419, 425, 425, 431, 435, 499, 510, 517, 518, 540, 543, 546, 552, 554, 560, 561, 565, 775, 777, 794, 795], "q = (1/2, 1/2, 1/2)": [109, 109, 138, 138, 141, 141, 172, 172, 176, 176, 181, 181, 195, 195, 208, 208, 217, 217, 275, 275, 276, 276, 282, 282, 297, 297, 304, 304, 326, 326, 337, 337, 344, 344, 377, 377, 391, 391, 391, 391, 460, 460, 474, 474, 482, 482, 495, 495, 527, 527, 535, 535, 558, 558, 573, 573, 734, 734, 774, 774], "q = (0, 1/2, 1/2)": [119, 119, 133, 133, 142, 142, 158, 158, 168, 168, 195, 195, 225, 225, 236, 236, 248, 248, 263, 263, 295, 295, 299, 299, 312, 312, 319, 319, 336, 336, 352, 352, 362, 362, 379, 379, 409, 409, 425, 425, 426, 426, 442, 442, 495, 495, 505, 505, 546, 546, 551, 551, 558, 558, 564, 564, 775, 775, 794, 794], "q = (1/2, 0, 1/2)": [121, 121, 135, 135, 150, 150, 156, 156, 178, 178, 194, 194, 211, 211, 222, 222, 240, 240, 242, 242, 269, 269, 282, 282, 294, 294, 320, 320, 329, 329, 353, 353, 359, 359, 400, 400, 407, 407, 419, 419, 426, 426, 442, 442, 503, 503, 517, 517, 537, 537, 541, 541, 556, 556, 565, 565, 766, 766, 788, 788], "q = (0, 1/2, 0)": [128, 128, 139, 139, 147, 147, 158, 158, 173, 173, 196, 196, 201, 201, 237, 237, 244, 244, 252, 252, 259, 259, 286, 286, 308, 308, 325, 325, 333, 333, 350, 350, 367, 367, 379, 379, 390, 390, 431, 431, 440, 440, 445, 445, 501, 501, 506, 506, 533, 533, 545, 545, 559, 559, 567, 567, 764, 764, 787, 787], "q = (1/2, 1/2, 0)": [133, 133, 137, 137, 148, 148, 152, 152, 168, 168, 178, 178, 213, 213, 215, 215, 246, 246, 258, 258, 262, 262, 278, 278, 315, 315, 317, 317, 333, 333, 335, 335, 366, 366, 376, 376, 414, 414, 420, 420, 433, 433, 446, 446, 486, 486, 497, 497, 537, 537, 547, 547, 561, 561, 568, 568, 756, 756, 771, 771]}, "dispersion_cm-1": {"(ζ, 0, 0)": {"ζ = 0": [0, 0, 0, 142, 152, 153, 155, 166, 178, 179, 186, 190, 193, 211, 214, 217, 224, 229, 232, 252, 252, 254, 261, 273, 283, 287, 302, 306, 323, 329, 333, 336, 350, 356, 364, 383, 393, 425, 431, 434, 456, 462, 469, 473, 474, 481, 490, 493, 513, 527, 540, 550, 557, 561, 568, 571, 738, 742, 769, 799], "ζ = 1/4*": [86, 90, 135, 140, 148, 157, 164, 164, 180, 184, 187, 201, 202, 208, 210, 215, 224, 228, 240, 250, 264, 271, 273, 285, 303, 309, 311, 312, 324, 332, 344, 356, 360, 368, 369, 391, 396, 401, 413, 415, 439, 447, 457, 458, 489, 504, 508, 517, 520, 530, 541, 549, 553, 562, 567, 568, 752, 762, 779, 803], "ζ = 1/2": [108, 124, 129, 138, 147, 153, 155, 165, 174, 176, 185, 197, 212, 219, 222, 236, 237, 242, 254, 261, 272, 276, 297, 299, 307, 309, 315, 317, 332, 350, 352, 366, 374, 374, 393, 395, 399, 399, 412, 419, 425, 425, 431, 435, 499, 510, 517, 518, 540, 543, 546, 552, 554, 560, 561, 565, 775, 777, 794, 795]}, "(0, ζ, 0)": {"ζ = 0": [0, 0, 0, 142, 151, 153, 160, 166, 177, 179, 186, 190, 193, 206, 214, 217, 229, 232, 233, 247, 252, 254, 267, 272, 278, 287, 303, 308, 315, 329, 332, 340, 350, 356, 363, 383, 394, 428, 434, 439, 456, 462, 463, 469, 474, 474, 488, 493, 513, 533, 545, 556, 557, 561, 568, 571, 732, 742, 769, 799], "ζ = 1/4*": [76, 81, 117, 136, 150, 156, 165, 169, 175, 179, 192, 199, 200, 210, 211, 218, 225, 226, 244, 250, 261, 271, 275, 286, 292, 300, 312, 317, 325, 329, 343, 348, 357, 364, 366, 371, 403, 417, 420, 425, 439, 458, 460, 469, 481, 486, 488, 510, 528, 529, 540, 550, 554, 561, 568, 574, 745, 750, 774, 801], "ζ = 1/2": [128, 128, 139, 139, 147, 147, 158, 158, 173, 173, 196, 196, 201, 201, 237, 237, 244, 244, 252, 252, 259, 259, 286, 286, 308, 308, 325, 325, 333, 333, 350, 350, 367, 367, 379, 379, 390, 390, 431, 431, 440, 440, 445, 445, 501, 501, 506, 506, 533, 533, 545, 545, 559, 559, 567, 567, 764, 764, 787, 787]}, "(0, 0, ζ)": {"ζ = 0": [0, 0, 0, 142, 151, 153, 155, 166, 179, 183, 186, 190, 193, 211, 214, 217, 224, 229, 232, 247, 252, 252, 254, 273, 283, 287, 302, 306, 323, 329, 333, 340, 350, 356, 364, 383, 394, 420, 431, 439, 456, 462, 468, 469, 474, 481, 483, 493, 513, 527, 540, 556, 557, 561, 568, 571, 742, 744, 769, 799], "ζ = 1/4*": [56, 58, 98, 134, 138, 157, 159, 166, 175, 185, 186, 195, 203, 206, 217, 221, 227, 229, 237, 238, 246, 260, 262, 275, 283, 285, 292, 300, 310, 332, 339, 340, 344, 361, 369, 392, 395, 409, 426, 426, 459, 463, 467, 475, 478, 488, 492, 499, 516, 528, 539, 547, 552, 563, 565, 570, 753, 753, 775, 799], "ζ = 1/2": [103, 103, 107, 107, 161, 161, 174, 174, 176, 176, 191, 191, 193, 193, 218, 218, 230, 230, 239, 239, 244, 244, 267, 267, 290, 290, 297, 297, 330, 330, 337, 337, 360, 360, 364, 364, 410, 410, 413, 413, 464, 464, 474, 474, 479, 479, 511, 511, 523, 523, 544, 544, 551, 551, 566, 566, 763, 763, 789, 789]}}, "density_of_states": {"bin_width_cm-1": 50, "percent_of_modes": [0, 1, 8, 12, 12, 10, 11, 9, 8, 6, 11, 6, 0, 0, 1, 6, 0]}, "mean_frequency_cm-1": 363, "mean_frequency_by_element_cm-1": {"Ca": 211, "Mn": 341, "Ti": 307, "O": 426}, "debye_temperature_of_the_mean_frequency_K": 695, "widest_gap_cm-1": 156, "branch_groups": [{"branches": 56, "range_cm-1": [0, 576], "kinetic_energy_percent": {"O": 58, "Ca": 21, "Mn": 11, "Ti": 10}}, {"branches": 4, "range_cm-1": [732, 803], "kinetic_energy_percent": {"O": 92}}], "zero_point_energy_meV_per_atom": 67.4, "vibrational_free_energy_meV_per_atom": {"50 K": 67, "100 K": 67, "200 K": 59, "298 K": 45, "600 K": -35, "1000 K": -196}, "vibrational_entropy_J_per_K_mol_atoms": {"50 K": 0.5, "100 K": 3.1, "200 K": 10.5, "298 K": 17.4, "600 K": 32.4, "1000 K": 44.6}, "isochoric_heat_capacity_J_per_K_mol_atoms": {"50 K": 1.6, "100 K": 6.7, "200 K": 14.9, "298 K": 19.1, "600 K": 23.2, "1000 K": 24.3}, "isochoric_specific_heat_at_298_K_J_per_g_K": 0.685, "mean_on_site_force_constant_N_per_m": {"Ca": 123, "Mn": 438, "Ti": 317, "O": 198}, "rms_displacement_along_one_axis_at_298_K_Å": {"Ca": 0.079, "Mn": 0.051, "Ti": 0.059, "O": 0.075}, "rms_displacement_along_one_axis_at_0_K_Å": {"Ca": 0.048, "Mn": 0.033, "Ti": 0.038, "O": 0.055}, "rms_displacement_by_axis_at_298_K_Å": {"Ca": {"a": 0.078, "b": 0.081, "c": 0.078}, "Mn": {"a": 0.051, "b": 0.051, "c": 0.05}, "Ti": {"a": 0.059, "b": 0.059, "c": 0.059}, "O": {"a": 0.073, "b": 0.076, "c": 0.074}}}, "ground_state": {"method": "r²SCAN+U", "program": "dft", "energy_above_hull_meV_per_atom": 0, "magnetic_order": "antiferromagnetic"}, "notes_on_the_results": {"notes": ["The optical frequencies at Γ are without the shift of the longitudinal modes, which takes none above the highest.", "The zone's boundary is listed only where a wave doubles the cell. The softest mode there has 33% of its kinetic energy on Ca, 27% on O, 21% on Ti and 18% on Mn, and moves the atoms mostly along a.", "The forces are those of its calculated antiferromagnetic order at 0 K.", "The remaining notes are on the crystal's structure and ground state.", "In rougher runs, whose k-points may differ, another magnetic order lies only 2.5 meV per Mn above the one that is given, and has a gap in r²SCAN+U that is about 0.4 eV wider."]}, "run_times": {"this_property": ["r²SCAN+U single point, 145 runs (spin-polarised): from 26 s (20 atoms, 128 k-points) to 2.4 min (40 atoms, 64 k-points) on 16 vCPUs, summing to 2.4 h.", "PBEsol+U single point (20 atoms, 48 k-points, spin-polarised): 5 s on 16 vCPUs (AMD EPYC).", "PBEsol+U single point (20 atoms, 200 k-points, spin-polarised): 68 s on 4 vCPUs (Intel Xeon 6975P-C).", "PBEsol+U relaxation (20 atoms, 48 k-points, spin-polarised, 5 steps): 42 s on 4 vCPUs (Intel Xeon 6975P-C).", "PBEsol+U single point with band energies, 3 runs (20 atoms, 200 k-points, spin-polarised): from 15 s (bands at 15 k-points) to 23 s (bands at 54 k-points) on 16 vCPUs (AMD EPYC), summing to 61 s.", "PBEsol+U DFPT permittivity and Born charges with their ground state (20 atoms, 72 k-points, further k-points of its own for the field's response, spin-polarised): 8 s on one H100 GPU.", "phonopy, phonon spectrum and thermal properties from given force constants (20 atoms): 6 s on 4 vCPUs (AMD EPYC).", "phonopy, phonon density of states from given force constants (20 atoms): 3 s on 4 vCPUs (AMD EPYC).", "phonopy, phonon dispersion from given force constants (20 atoms): 2 s on 4 vCPUs (AMD EPYC).", "Together these used 38 vCPU-hours and 8 s of an H100."]}}